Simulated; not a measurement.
{"formula": "Pd5Au2Al", "space_group": "I4/mmm", "property": "Bader charges", "method": {"name": "r²SCAN, with Bader's analysis of the density", "program": "our DFT code", "known_error": "In our tests on over 100 crystals, our DFT code's and VASP's mean charges of an element differed by 0.01 e in the median, and by about 0.3 e at most, in perchlorates, where our DFT code's match a calculation with all the electrons."}, "notes": ["A Bader charge is not an oxidation state: in a salt it's usually smaller, and in an alloy it also counts how the atoms share the space.", "Our own script averages the atoms' charges, and gives any maximum of the density on a bond between two like atoms of a non-metal or metalloid to those atoms.", "Electrons between the atoms, as in an electride, count as an atom's unless the density has a maximum there.", "The values leave out spin–orbit coupling."], "values": {"mean_charges_e": {"Pd": -0.32, "Au": -0.11, "Al": 1.81}, "mean_basin_volumes_Å3": {"Pd": 16.2, "Au": 17.3, "Al": 6.9}}, "structure": {"cell": {"a": 3.983, "c": 15.452}, "sites": [["Pd", "2a", 0, 0, 0], ["Pd", "8g", 0, 0.5, 0.1172], ["Au", "4e", 0, 0, 0.2497], ["Al", "2b", 0, 0, 0.5]], "relaxed_in": "r²SCAN", "starting_structure": "a calculated one from the Alexandria database"}, "ground_state": {"method": "r²SCAN", "program": "our DFT code", "energy_above_hull_meV_per_atom": 9, "magnetic_order": "none"}, "run_times": {"this_property": ["Our DFT code, r²SCAN single point with Bader charges (8 atoms, 800 k-points): 24 s on 4 vCPUs (AMD EPYC)."]}}